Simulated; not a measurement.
{"formula": "CsTlFe2Br8", "space_group": "P-1", "property": "band gap", "method": {"name": "HSE06, without phonons or spin–orbit coupling, but for the values that name the coupling", "program": "dft", "known_error": "In our tests on 44 magnetic insulators of 3d metals, HSE06 missed the measured gap, mostly an edge of absorption, by 0.7 eV on average, and was usually too wide."}, "notes": ["Whether the gap is direct is judged in the zone of the magnetic cell, which is twice as large as the crystal's primitive cell and folds its bands.", "Excitations within a partly filled d shell can absorb light far below this gap.", "That is with the moments along c, and is only an estimate, since a magnet's band edges may be other states in the two methods.", "The remaining notes are on the crystal's structure and ground state.", "r²SCAN+U+rVV10 can choose the wrong magnetic order, or give one to a crystal that really has none."], "values": {"band_gap_eV": 2.91, "gap_type": "indirect", "least_direct_gap_eV": 2.97, "band_gap_with_spin_orbit_eV": 2.87, "sizes_of_the_largest_moments_within_atomic_spheres_μB": {"Fe": 3.93, "Br": 0.14}}, "structure": {"cell": {"a": 6.339, "b": 6.538, "c": 11.238, "alpha": 88.21, "beta": 86.86, "gamma": 71.87}, "sites": [["Cs", "1a", 0, 0, 0], ["Tl", "1b", 0, 0, 0.5], ["Fe", "2i", 0.4772, 0.4211, 0.2623], ["Br", "2i", 0.1366, 0.6355, 0.7379], ["Br", "2i", 0.2952, 0.7951, 0.2597], ["Br", "2i", 0.3794, 0.273, 0.4416], ["Br", "2i", 0.4073, 0.2733, 0.0855]], "relaxed_in": "r²SCAN+U+rVV10 (U = 2.5 eV on Fe)", "starting_structure": "a calculated one from the Alexandria database"}, "ground_state": {"method": "r²SCAN+U+rVV10", "program": "dft", "energy_above_hull_meV_per_atom": 41, "band_gap_eV": 2.16, "band_gap_with_spin_orbit_eV": 2.12, "magnetic_order": "antiferromagnetic"}, "notes_on_the_results": {"notes": ["The gap with spin–orbit coupling is HSE06's, less the 0.04 eV that the coupling takes from the gap in r²SCAN+U+rVV10 on this structure.", "The remaining notes are on the crystal's structure and ground state.", "The crystal's relaxation began in space group C2/m with 12 atoms in the primitive cell, and didn't keep that symmetry."]}, "run_times": {"this_property": ["HSE06 single point with band energies (24 atoms, 8 k-points, bands at 5 k-points, spin-polarised): 53 s on 32 vCPUs (AMD EPYC)."]}}